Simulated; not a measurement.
{"formula": "Y2Cu3AuGa4", "space_group": "P-4m2", "property": "Bader charges", "method": {"name": "r²SCAN, with Bader's analysis of the density", "program": "our DFT code", "known_error": "In our tests on over 100 crystals, our DFT code's and VASP's mean charges of an element differed by 0.01 e in the median, and by about 0.3 e at most, in perchlorates, where our DFT code's match a calculation with all the electrons."}, "notes": ["Sites are numbered by element in the order of the structure's list, and are given only where an element's atoms differ by 0.05 e or more.", "A Bader charge is not an oxidation state: in a salt it's usually smaller, and in an alloy it also counts how the atoms share the space.", "Our own script averages the atoms' charges, and gives any maximum of the density on a bond between two like atoms of a non-metal or metalloid to those atoms.", "Electrons between the atoms, as in an electride, count as an atom's unless the density has a maximum there.", "The values leave out spin–orbit coupling."], "structure": {"cell": {"a": 4.13, "c": 10.207}, "sites": [["Y", "2g", 0, 0.5, 0.2552], ["Cu", "1a", 0, 0, 0], ["Cu", "2g", 0, 0.5, 0.6279], ["Au", "1b", 0.5, 0.5, 0], ["Ga", "1c", 0.5, 0.5, 0.5], ["Ga", "1d", 0, 0, 0.5], ["Ga", "2g", 0, 0.5, 0.8575]], "relaxed_in": "r²SCAN", "starting_structure": "a calculated one from the Alexandria database"}, "values": {"mean_charges_e": {"Y": 1.74, "Cu": -0.58, "Au": -1.14, "Ga": -0.15}, "charges_of_unlike_sites_e": {"Cu1": -0.24, "Cu2": -0.74}, "mean_basin_volumes_Å3": {"Y": 16.0, "Cu": 16.5, "Au": 23.7, "Ga": 17.2}}, "ground_state": {"method": "r²SCAN", "program": "our DFT code", "energy_above_hull_meV_per_atom": 30, "magnetic_order": "none"}, "run_times": {"this_property": ["Our DFT code, r²SCAN single point with Bader charges (10 atoms, 486 k-points): 53 s on 4 vCPUs (AMD EPYC)."]}}